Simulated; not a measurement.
{"step": "Ru(CH2CHCH2)2(cod)* → Ru(CH2CHCH2)2* + cod*", "covered_by": "H*, 16 in the cell, or 10.1 a nm²", "abbreviations": {"cod": "1,5-cyclooctadiene, C8H12"}, "face": "Ru(0001)", "about": "Part of a network of reactions for the thermal atomic layer deposition of Ru on itself. The slab was cut from the crystal at rev-vdW-DF2's lattice (a = 2.711, c = 4.276 Å), and is 6.4 Å thick, with its lowest 50% of atoms held. In rev-vdW-DF2's tests of this slab with Cl, CO and an adatom, a finer k-mesh than the energies' moved an energy of adsorption by up to 0.01 eV (0.5%), a wider cell (where the site was the same) by 0.01 eV (0.6%), and more held layers by 0.07 eV (3.3%), where the percentages are of those energies' mean size.", "method": "Plane-wave PAW DFT in our DFT code. rev-vdW-DF2 made the structures and vibrations, from starts that learned potentials proposed, and r²SCAN+rVV10, optB88-vdW and RPBE are single points on those structures. optB88-vdW is close kin to rev-vdW-DF2, so their agreement shows little. RPBE has no dispersion, so it binds large fragments too weakly, to the slab and to each other. A star marks what is adsorbed. Energies are electronic, with no zero-point energy unless they say so. PET-MAD ran with D3 dispersion. The slab is Ru100, with its lowest 50 atoms held, in a cell of 1.59 nm² by 27.5 Å, with a dipole correction. Its k-mesh is 2×2 shifted for structures and 3×3 shifted for energies, which are extrapolated from a Gaussian smearing of 0.2 eV. Each energy had a search for lower electronic states. rev-vdW-DF2's also tested for a magnet, and the other methods have spin only where it found one. In a bond or a structure the slab's atoms are marked (s) and the layer's (l), and z is from the slab's highest atom under the layer alone. Atoms count as bonded within 1.22 times the sum of their covalent radii plus 0.1 Å, and hollows of different stacking aren't told apart. Wavenumbers are with the slab held still, so by the reduced mass the stretch of a bond to one of its atoms is too low, by up to about half where that atom is much the lighter. The layer is held still too, so the stretch of a heavy atom's bond to one of its light atoms can be several times too low. The layer's copies are spectators, and whatever the equation names is added to them. Every structure has that same count, which stay whole on the slab but are arranged anew, and its energy is taken against the layer alone, as its own search arranged it, which needn't be the lowest way. What is added can squeeze the spectators into the rest of a small cell, which can cost more than on a wide face at this coverage. Only a metal atom that is added, bare or in a complex, may bond to spectators, and not if one of its ligands is their like. Any other bond to one counts as another species, and so as another step. Whether such a layer would form, or last at a process's temperature, isn't tested here. Each reactant and product is at its lowest found, in a cell of its own with the whole layer. But Ru(CH2CHCH2)2(cod)* was sought by landing the free molecule, so a lower form may lie behind a barrier. A path may pass through such a form, and the values still count from the given one.", "the_layer_alone_in_rev-vdW-DF2": {"copies_by_their_bonds": {"H to 3 Ru": 16}}, "search": "The learned potential PET-MAD began 32 scans, tried tops in 144 further arrangements of the spectators, and refined the lowest. DFT tried 3 of its lowest paths, and a lower one may exist. Moves between sites, of the spectators too, are taken to be faster than the step.", "known_errors": ["Against 15 barriers of small molecules on Ru, Rh, Ir and NiAl, derived from measurements (three are those of functionals that match molecular beams, one of them RPBE), the mean absolute error was 0.41 eV (46% of the mean size) in rev-vdW-DF2, 0.50 (55%) in r²SCAN+rVV10, 0.35 (39%) in optB88-vdW and 0.16 (18%) in RPBE. On average rev-vdW-DF2 put the 7 from the gas 0.56 eV (77%) too low, the 5 splittings on the surface 0.29 eV (31%) too low and the 3 recombinations 0.28 eV (22%) too high. In rev-vdW-DF2, 29 differences between them of over 0.2 eV (0.87 on average) were 58% off, and 86% had the right sign. So rev-vdW-DF2 missed our pass mark (0.2 eV and 25%, with differences under 50% off and 85% right in sign). RPBE met it. Trends between faces are barely tested. No measured case had a halogen, a precursor or a large ligand, or was on Mo or a silicide.", "In all 26 whole reactions that were checked against tabulated enthalpies (of metal halides, carbonyls and RuO₄), all four methods put the way from the gaseous precursor to the film too far uphill, by a mean 1.6 to 1.9 eV a molecule (47% to 57% of the mean size). Their spread doesn't show this error, and how it's shared among the steps is unknown.", "That check is of clean faces. Among spectators only two values were checked, water's binding among O on Ru and CO's barrier to burning among O on Rh (with 0.44 of a layer, against the measured 0.5), and the mean absolute error was 0.18 eV (20% of the mean size) in rev-vdW-DF2, 0.33 (37%) in r²SCAN+rVV10, 0.18 (21%) in optB88-vdW and 0.27 (30%) in RPBE. These are too few for a pass.", "A lower arrangement may exist. A fragment that is no step's reactant has seldom had such a start.", "Of 161 random states and tops on covered faces, a search twice as long from another seed found one lower by over 0.1 eV for 29 (18%), by 1.12 eV at most, and only a higher one for 25. It found one for 1 of the 2 that had none.", "In 14 random cases with no spin in the narrower cells, VASP's r²SCAN+rVV10 gave the saddles' heights over their two ends within 0.008 eV of this program's on average (1.0% of their mean size), and 0.04 eV at worst."], "outcome": "The top is a saddle that was converged on DFT's forces, with a negative curvature along its mode. DFT relaxations from its two sides gave the structures before and after it. Those could stop at 0.05 eV/Å, so either may be a shelf and no true minimum. It's the highest point of a path of several stages, not all of which DFT followed.", "top_above_the_reactants_eV": {"covered": {"rev-vdW-DF2": 1.76, "r²SCAN+rVV10": 1.65, "optB88-vdW": 1.82, "RPBE": 2.05, "range": "0.40 eV, 22% of their mean size (0.17 eV without RPBE)"}}, "top_above_the_free_molecule_eV": {"covered": {"rev-vdW-DF2": 0.51, "r²SCAN+rVV10": 0.02, "optB88-vdW": 0.49, "RPBE": 2.61, "range": "2.59 eV, 285% of their mean size (0.49 eV without RPBE)", "signs": "too near zero to tell"}}, "rates": {"about": "By transition-state theory, at kT/h over the highest in free energy of the top and the two sides, with no tunnelling, diffusion or count of equivalent paths. Where two fragments meet, a constant is per site, and is to be multiplied by both coverages. The adsorbate's atoms vibrate harmonically on a rigid slab, with imaginary modes and those under 50 cm⁻¹ raised to that, which understates the entropy of what is loosely bound. They leave out the layer's own vibrations and the entropy of its arrangements. The products apart have no energy here, so no rise to them is counted.", "°C": [200, 300, 400], "forward": {"rev-vdW-DF2_zero_point_change_to_the_top_eV": -0.19, "rev-vdW-DF2_prefactor_over_the_top_at_300_°C_per_s": "4.2e+13", "log10_rate_constant_per_s": {"rev-vdW-DF2": [-3.3, -0.2, 1.9], "r²SCAN+rVV10": [-2.0, 0.8, 2.8], "optB88-vdW": [-3.8, -0.7, 1.5], "RPBE": [-6.3, -2.7, -0.2], "range": [4.3, 3.5, 3.0], "range_without_RPBE": [1.8, 1.5, 1.3]}}, "from_the_gas": {"about": "Of an ideal gas that is trapped at every collision, and then either leaves or takes this step, on 15 sites a nm². It assumes a free way to where the path begins, which may be a ready hole in the layer, so the real chance may be orders of magnitude lower.", "collisions_per_site_and_s_at_10_Pa": [4700.0, 4300.0, 4000.0], "log10_chance_per_collision_if_the_way_in_is_free": {"rev-vdW-DF2": [-7.2, -6.4, -5.8], "r²SCAN+rVV10": [-2.0, -2.1, -2.2], "optB88-vdW": [-7.0, -6.2, -5.7], "RPBE": [-29.6, -24.9, -21.6], "range": [27.6, 22.8, 19.4], "range_without_RPBE": [5.2, 4.3, 3.6]}}}, "in_rev-vdW-DF2": {"apart": {"Ru(CH2CHCH2)2(cod)*": "C to 1 Ru (×2)"}, "along_the_path": {"before": {"eV_against_the_top_on_the_structures_mesh": -0.09, "parting_Ru1–C30_Å": 2.35, "bonded": "C to 1 Ru; C to 2 Ru (×2); H to 1 Ru (×2)"}, "top": {"eV_against_the_top_on_the_structures_mesh": 0.0, "parting_Ru1–C30_Å": 2.67, "bonded": "C to 1 Ru; C to 2 Ru (×2); H to 1 Ru (×2)"}, "after": {"eV_against_the_top_on_the_structures_mesh": -0.04, "parting_Ru1–C30_Å": 2.86, "bonded": "C to 1 Ru; C to 2 Ru (×2); H to 1 Ru (×2)"}}, "at_the_top": {"bonds_to_the_slab_Å": {"C15–Ru(s)": [2.34], "C18–Ru(s)": [2.18, 2.45], "H19–Ru(s)": [1.93], "C20–Ru(s)": [2.2, 2.48], "H21–Ru(s)": [1.96]}, "own_bonds_Å": {"Ru1–C2": 2.13, "Ru1–C5": 2.08, "C2–C5": 1.43, "Ru1–C7": 2.1, "C5–C7": 1.43, "Ru1–C10": 2.09, "Ru1–C13": 2.1, "C10–C13": 1.45, "Ru1–C15": 2.43, "C13–C15": 1.45, "C18–H19": 1.15, "C18–C20": 1.45, "C20–H21": 1.15, "C20–C22": 1.52, "C22–C25": 1.56, "C25–C28": 1.5, "C28–C30": 1.35, "C30–C32": 1.51, "C18–C35": 1.52, "C32–C35": 1.54}, "bader_charge_e": -0.22, "bader_charges_e": {"Ru1": 0.59, "C2": -0.15, "C5": -0.07, "C7": -0.12, "C10": -0.18, "C13": -0.12, "C15": -0.23, "C18": -0.17, "C20": -0.17, "C22": 0.05, "C25": 0.04, "C28": -0.02, "C30": -0.1, "C32": 0.04, "C35": 0.06}, "work_function_eV": {"the_layer_alone": 5.28, "with_it": 3.85}, "wavenumbers_cm-1": "46i 39 50 60 70 82 85 92 108 119 127 157 178 191 204 210 214 272 278 306 326 357 370 408 420 426 446 462 479 532 573 597 611 660 678 721 737 764 771 787 803 831 841 857 859 874 891 906 917 923 936 944 953 957 968 982 990 996 1015 1055 1124 1131 1133 1136 1159 1160 1176 1191 1201 1214 1233 1277 1288 1310 1318 1321 1329 1356 1365 1368 1387 1406 1414 1421 1426 1440 1448 1455 1610 2381 2415 2790 2902 2910 2933 2934 2946 2951 2963 2968 2975 2977 2991 2998 3021 3022 3060 3064 3067 3068 3116", "to_the_nearest_spectators_Å": ["H17–H(l) 2.04", "H36–H(l) 2.21", "H36–H(l) 2.31"], "structure_Å": "Ru1 0.00 0.00 4.30; C2 -1.22 -0.83 5.84; H3 -0.80 -0.53 6.81; H4 -1.55 -1.87 5.79; C5 -1.92 0.15 5.06; H6 -2.76 -0.12 4.41; C7 -1.33 1.45 5.01; H8 -0.85 1.87 5.91; H9 -1.75 2.21 4.34; C10 -0.67 -0.87 2.51; H11 -1.68 -1.28 2.54; H12 0.13 -1.58 2.27; C13 -0.50 0.57 2.34; H14 -1.41 1.19 2.27; C15 0.78 1.23 2.35; H16 1.70 0.64 2.47; H17 0.82 2.25 2.72; C18 3.14 -1.92 1.92; H19 2.41 -1.04 1.82; C20 2.42 -3.18 1.95; H21 1.28 -3.03 1.87; C22 2.66 -4.25 3.01; H23 3.61 -4.76 2.83; H24 1.88 -5.01 2.89; C25 2.68 -3.75 4.49; H26 2.34 -4.60 5.11; H27 3.73 -3.57 4.77; C28 1.89 -2.54 4.89; H29 0.95 -2.71 5.43; C30 2.31 -1.26 4.77; H31 1.77 -0.50 5.38; C32 3.59 -0.77 4.15; H33 4.36 -0.70 4.94; H34 3.44 0.27 3.83; C35 4.18 -1.56 2.97; H36 4.97 -0.92 2.53; H37 4.70 -2.48 3.29; Ru(s) 0.98 1.56 0.04; Ru(s) 3.62 -3.05 0.11; Ru(s) 2.36 -0.73 -0.08; Ru(s) 0.97 -3.12 -0.06; H(l) 0.98 3.24 0.94; H(l) 6.42 -1.55 0.99; H(l) 5.02 0.83 1.02"}}, "notes": ["The clean face's top is no saddle.", "The two faces' tops are bound in unlike ways, so their difference includes a change of path.", "In RPBE the reactant lies above the free molecule at this structure, so barriers and rates from that state mean little there."], "doubts": ["Some of these results are doubtful; see the notes after them."], "notes_on_the_results": {"doubts": ["On PET-MAD 13 of 112 starts of Ru(CH2CHCH2)2(cod)* on the clean face broke up, so it may split as it lands. Its state is only the lowest that stayed whole."]}, "run_times": ["a search for a fragment's layers with the learned potential PET-MAD (138 atoms): 2,236 s on 16 vCPUs (AMD EPYC).", "anneals by molecular dynamics, and relaxations with a learned potential, and not DFT (116 atoms): 110 s on one shared H100.", "relaxations with a learned potential, and not DFT (116 atoms): 1 s on one shared H100.", "rev-vdW-DF2 relaxation of a slab in our DFT code, 5 runs (116 atoms): 65 to 110 s each on 16 vCPUs (AMD EPYC).", "rev-vdW-DF2 single point on a slab in our DFT code, with a search for lower electronic states, 3 runs (116 atoms): 39 to 868 s each on 16 vCPUs (AMD EPYC).", "a search for a fragment's poses with the learned potential PET-MAD (137 atoms): 1,658 s on 16 vCPUs (Intel Xeon).", "a search for a step's saddles with the learned potential PET-MAD, 2 runs (137 to 153 atoms): 5,143 to 5,181 s each on 16 vCPUs (AMD EPYC, Intel Xeon).", "a search for a fragment's poses among spectators with the learned potential PET-MAD (153 atoms): 697 s on 16 vCPUs (Intel Xeon).", "rev-vdW-DF2 search for a saddle and its ends in our DFT code, with the learned potential PET-MAD choosing the steps (153 atoms): 24,689 s on 16 vCPUs (Intel Xeon).", "r²SCAN+rVV10 single point on a slab in our DFT code, with a search for lower electronic states, 2 runs (116 to 153 atoms): 326 to 1,137 s each on 16 vCPUs (AMD EPYC, Intel Xeon).", "optB88-vdW single point on a slab in our DFT code, with a search for lower electronic states, 2 runs (116 to 153 atoms): 128 to 215 s each on 16 vCPUs (AMD EPYC, Intel Xeon).", "RPBE single point on a slab in our DFT code, with a search for lower electronic states, 2 runs (116 to 153 atoms): 71 to 162 s each on 16 vCPUs (AMD EPYC, Intel Xeon).", "a run of our DFT code that needed more memory (153 atoms): 1,697 s on 16 vCPUs (Intel Xeon).", "rev-vdW-DF2 single point on a slab in our DFT code, with a search for lower electronic states (153 atoms): 586 s on 32 vCPUs (AMD EPYC).", "rev-vdW-DF2 force constants of an adsorbate by finite differences in our DFT code, 7 runs (153 atoms): 877 to 3,926 s each on 16 vCPUs (AMD EPYC, Intel Xeon)."]}